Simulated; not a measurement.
{"formula": "KPbBiCl6", "space_group": "P-31c", "property": "refractive index and optical absorption", "method": {"name": "r²SCAN+rVV10 by independent particles, moved to HSE06's gap, without excitons, local fields, phonons or spin–orbit coupling", "program": "dft", "known_error": "In our tests on 54 crystals with direct gaps over 1.2 eV, it missed the refractive index measured below the gap by 3% on average, while Abbe numbers were about a quarter too high, and absorption near the edge was often only half the measured."}, "notes": ["If p, d or f levels of Pb and Bi form a band edge, spin–orbit coupling mixes them, which can brighten a weak or forbidden transition, though not one that parity forbids, and can shrink the spread between polarisations.", "The onsets share the error of HSE06's gap. In our tests on ten halides of Tl or Pb, HSE06 without spin–orbit coupling missed the measured gap by 0.3 eV on average, either way.", "In our tests on five halides of Tl or Pb, HSE06's gap with the coupling was 0.4 to 1.0 eV narrower than the measured one.", "The remaining notes are on the crystal's structure and ground state.", "Without spin–orbit coupling, the gap in r²SCAN+rVV10 of a compound of Pb, Bi or Po can be far wider than the real one, as it is in PbTe and Bi₂Te₃.", "With spin–orbit coupling a gap in r²SCAN+rVV10 is usually too narrow, so it needn't be nearer the real one than the gap without."], "caution": "Some of these results are doubtful; see the notes after them.", "structure": {"cell": {"a": 7.292, "c": 12.729}, "sites": [["K", "2b", 0, 0, 0], ["Pb", "2c", "1/3", "2/3", 0.25], ["Bi", "2d", "2/3", "1/3", 0.25], ["Cl", "12i", 0.0181, 0.3712, 0.6273]], "relaxed_in": "r²SCAN+rVV10", "starting_structure": "a calculated one from the Alexandria database"}, "values": {"refractive_index_at_long_wavelengths": 1.89, "electronic_permittivity": 3.58, "refractive_index_at_589_nm": 1.95, "refractive_index_at_589_nm_by_polarisation": {"across c": 1.97, "along c": 1.92}, "birefringence_at_long_wavelengths": 0.041, "birefringence_at_589_nm": 0.046, "abbe_number": 21, "onset_of_direct_absorption_at_1_per_μm_eV": 4.62, "onset_above_band_gap_eV": 0.36, "onset_of_direct_absorption_at_10_per_μm_eV": 4.9, "direct_absorption_at_589_nm_per_μm": 0, "efficiency_of_an_ideal_solar_cell_0.5_μm_thick_by_direct_absorption_percent": 0.0}, "ground_state": {"method": "r²SCAN+rVV10", "program": "dft", "energy_above_hull_meV_per_atom": 50, "magnetic_order": "none"}, "notes_on_the_results": {"notes": ["Every transition is moved up by 0.55 eV, which makes the least direct gap 4.26 eV, as in HSE06. That is also its band gap.", "The transition across r²SCAN+rVV10's least direct gap, at Γ, is forbidden or nearly so: its Kane energy 2|p|²/m is under 0.01 eV. The first transition at that point whose mean Kane energy is 1 eV or more lies 0.32 eV higher.", "Direct absorption that is under 1 per μm, but can still matter in a thick piece, begins at the least direct gap of 4.26 eV.", "Some polarisation reaches 1 per μm at 4.58 eV, and at 4.76 eV all of them do, a spread of 0.18 eV. By axis, it is first reached at 4.76 eV across c and 4.58 eV along c.", "Up to 11 eV, the mean ε₂, smoothed by 0.1 eV, has peaks of 4.9 at 5.5 eV, 9.7 at 6.2 eV and 4.7 at 7.2 eV.", "Spin–orbit coupling, which is left out, narrows the least direct gap by 0.85 eV, and may move the onsets by as much."]}, "run_times": {"this_property": ["HSE06 single point with band energies (18 atoms, 12 k-points, bands at 2 k-points): 28 s on 16 vCPUs (Intel Xeon).", "r²SCAN+rVV10 single point with independent-particle optics (18 atoms, 48 k-points, 181 bands, k·p interpolation between the k-points): 78 s on 4 vCPUs (Intel Xeon).", "r²SCAN+rVV10 single point with independent-particle optics (18 atoms, 48 k-points, 1 k-point for the optics, 48 empty bands): 43 s on 4 vCPUs (Intel Xeon).", "Together these used 16 vCPU-minutes."]}}